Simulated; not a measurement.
{"formula": "TiP2Se6", "space_group": "R3", "property": "Bader charges", "method": {"name": "r²SCAN+rVV10, with Bader's analysis of the density", "program": "our DFT code", "known_error": "In our tests on over 100 crystals, our DFT code's and VASP's mean charges of an element differed by 0.01 e in the median, and by about 0.3 e at most, in perchlorates, where our DFT code's match a calculation with all the electrons."}, "notes": ["A Bader charge is not an oxidation state: in a salt it's usually smaller, and in an alloy it also counts how the atoms share the space.", "Our own script averages the atoms' charges, and gives any maximum of the density on a bond between two like atoms of a non-metal or metalloid to those atoms.", "The remaining notes are on the crystal's structure and ground state.", "The gap in r²SCAN+rVV10 is typically 20 to 30% too narrow, by our tests."], "structure": {"cell": {"a": 6.348, "c": 19.896}, "sites": [["Ti", "3a", 0, 0, 0], ["P", "3a", 0, 0, 0.2775], ["P", "3a", 0, 0, 0.3873], ["Se", "9b", 0.0178, 0.3722, 0.7506], ["Se", "9b", 0.0202, 0.6453, 0.5817]], "relaxed_in": "r²SCAN+rVV10", "starting_structure": "a calculated one from the Alexandria database"}, "values": {"mean_charges_e": {"Ti": 1.72, "P": 0.4, "Se": -0.42}, "mean_basin_volumes_Å3": {"Ti": 10.0, "P": 15.0, "Se": 31.9}}, "ground_state": {"method": "r²SCAN+rVV10", "program": "our DFT code", "energy_above_hull_meV_per_atom": 0, "magnetic_order": "none"}, "run_times": {"this_property": ["Our DFT code, r²SCAN+rVV10 single point with Bader charges (9 atoms, 196 k-points): 47 s on 4 vCPUs (AMD EPYC)."]}}